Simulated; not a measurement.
{"formula": "SrO", "space_group": "Pm-3m", "property": "elastic stiffness", "method": {"name": "r²SCAN, from the stresses under strains of about 1% with the atoms relaxed, at 0 K", "program": "dft", "known_error": "In our tests of r²SCAN on semiconductors and insulators without moments, the bulk modulus was typically 6% from the measured one (167 crystals), and the shear modulus 4%, mostly too high (57)."}, "notes": ["The constants are the independent ones, in Voigt's notation.", "The first three moduli are a polycrystal's, as Hill's means of Reuss's and Voigt's bounds, and they give the sound speeds and the Debye temperature. The hydrostatic bulk modulus is a single crystal's, in the limit of zero pressure. The minimum conductivity is Cahill's estimate of what vibrations alone would carry in the same solid fully disordered, at high temperature, and isn't the crystal's.", "An elastically stable crystal can still have unstable vibrations.", "The remaining notes are on the crystal's structure and ground state.", "The gap in r²SCAN is typically 20 to 30% too narrow, by our tests."], "caution": "Some of these results are doubtful; see the notes after them.", "values": {"bulk_modulus_GPa": 102, "shear_modulus_GPa": 34.2, "young_modulus_GPa": 92.3, "poisson_ratio": 0.35, "elastically_stable": true, "elastic_constants_GPa": {"C11": 310, "C12": -2.3, "C44": 2.7}, "density_g_per_cm3": 5.76, "hydrostatic_bulk_modulus_GPa": 102, "bulk_modulus_bounds_GPa": [102, 102], "shear_modulus_bounds_GPa": [4.4, 64.0], "universal_anisotropy_index": 67, "bulk_over_shear_modulus": 2.97, "young_moduli_along_x_y_z_GPa": [310, 310, 310], "linear_compressibilities_along_x_y_z_per_TPa": [3.28, 3.28, 3.28], "longitudinal_sound_speed_km_per_s": 5.06, "transverse_sound_speed_km_per_s": 2.44, "mean_sound_speed_km_per_s": 2.74, "debye_temperature_K": 331, "minimum_lattice_thermal_conductivity_W_per_m_K": 0.91}, "measured": ["Measured on SrO (rock salt, Fm-3m): Debye temperature 438.5 K (296 K, from elastic constants, Hill average of single-crystal elastic constants, ultrasonic pulse).", "Measured on SrO (rock salt, Fm-3m): Debye temperature 437.8 K (298 K, from elastic constants, Hill average of single-crystal elastic constants, ultrasonic pulse).", "Measured on SrO (rock salt, Fm-3m): Debye temperature 446 K (calorimetric, from very high temperature heat capacity).", "Measured on SrO (cubic, Fm-3m): Poisson's ratio 0.21 (293 K, polycrystal average from single-crystal data).", "Measured on SrO (Fm-3m): Poisson's ratio 0.21.", "Measured on SrO (Fm-3m): Poisson's ratio 0.235 (isotropic average of measured elastic constants).", "Measured on SrO (Fm-3m): Young's modulus 142.3 GPa (300 K, Hill average of single-crystal elastic constants).", "Measured on SrO (cubic, Fm-3m): Young's modulus 143 GPa (293 K, polycrystal average from single-crystal data).", "Measured on SrO (Fm-3m): bulk modulus 84.4 GPa (240 K, from single-crystal elastic constants).", "Measured on SrO (Fm-3m): bulk modulus 89.28 GPa (298 K, isothermal).", "Measured on SrO (Fm-3m): bulk modulus 91 GPa (powder, high-pressure X-ray diffraction).", "Measured on SrO (rock-salt, Fm-3m): density 5.1 g/cm³.", "Measured on SrO (Fm-3m): density 5.009 g/cm³ (298 K).", "Measured on SrO (Fm-3m): density 5.04 g/cm³.", "Measured on SrO (Fm-3m): longitudinal speed of sound 5.761 km/s (240 K, Hill average of single-crystal elastic constants).", "Measured on SrO (phase not stated): longitudinal speed of sound 5.846 km/s (160 K, Hill average of single-crystal elastic constants).", "Measured on SrO (rock salt, Fm-3m): shear modulus 58.69 GPa (single crystal, 298 K, Hill average from single-crystal constants, ultrasonic pulse).", "Measured on SrO (Fm-3m): shear modulus 58.7 GPa.", "Measured on SrO (phase not stated): transverse speed of sound 3.548 km/s (160 K, Hill average of single-crystal elastic constants).", "Measured on SrO (Fm-3m): transverse speed of sound 3.43 km/s (300 K, Hill average of single-crystal elastic constants).", "Measured on SrO (rock salt, Fm-3m): transverse speed of sound 3.43 km/s (single crystal, 300 K, Hill average from single-crystal constants, ultrasonic pulse)."], "structure": {"cell": {"a": 3.103}, "sites": [["Sr", "1a", 0, 0, 0], ["O", "1b", 0.5, 0.5, 0.5]], "relaxed_in": "r²SCAN", "starting_structure": "a calculated one from the Open Quantum Materials Database"}, "ground_state": {"method": "r²SCAN", "program": "dft", "energy_above_hull_meV_per_atom": 381, "magnetic_order": "none"}, "notes_on_the_results": {"notes": ["The crystal is so anisotropic that its polycrystal's shear modulus, and what follows from that, is only a rough guide.", "The remaining notes are on the crystal's structure and ground state.", "The crystal lies 381 meV per atom above another structure of this formula, a measured one (COD 7200689) in space group Fm-3m."]}, "run_times": {"this_property": ["r²SCAN relaxation in a fixed cell for the elastic constants, 2 runs (2 atoms, 686 k-points, 1 step): 3 to 4 s each on 4 vCPUs."]}}